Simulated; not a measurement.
{"formula": "Ti2NbPt", "space_group": "Ama2", "property": "magnetic moments under pressure", "method": {"name": "r²SCAN, from cells of slightly less and more volume with the shape and atoms relaxed, at 0 K", "program": "dft", "known_error": "In our tests of r²SCAN on three strongly magnetic metals, the net moment's fall with pressure was within 12% of the measured one in two of them, but three times too small in YFe₂, and in 29 crystals whose d ln m/d ln V was 1 or more, another meta-GGA found no magnetic order in half, and typically differed by a factor of two in the rest."}, "notes": ["The values leave out spin–orbit coupling."], "caution": "The crystal's structure or ground state is in some doubt; see the notes after the results.", "structure": {"cell": {"a": 5.122, "b": 7.149, "c": 7.136}, "sites": [["Ti", "4a", 0, 0, 0], ["Ti", "4b", 0.25, 0.1232, 0.3698], ["Nb", "4b", 0.25, 0.3731, 0.1201], ["Pt", "4b", 0.25, 0.2505, 0.7463]], "relaxed_in": "r²SCAN", "starting_structure": "a calculated one from the Open Quantum Materials Database"}, "values": {"log_moment_slope_with_log_volume": 2.01, "hydrostatic_bulk_modulus_GPa": 186}, "ground_state": {"method": "r²SCAN", "program": "dft", "energy_above_hull_meV_per_atom": 0, "magnetic_order": "antiferromagnetic"}, "notes_on_the_results": {"notes": ["With 2% less and more volume (steps of 0.02 in ln V), and the shape and atoms relaxed, in the same magnetic order, the pressure changes by +3.88 and −3.57 GPa, which is a bulk modulus of 186 GPa. Each 1% of volume changes a by 0.36%, b by 0.32% and c by 0.32%.", "The integral of the spin density's size, which is 0.14 μB per atom, changes by −4.29% when squeezed and by +3.75% when stretched, so d ln m/d ln V is 2.01.", "The remaining notes are on the crystal's structure and ground state.", "DFT often gives a metal weak moments that the real one lacks, so this one's may not be real.", "Spin–orbit coupling takes the ground state's density of states at the Fermi level from 0.59 to 0.74 per eV per atom. So large a change may come from a sharp peak, and is then unreliable.", "Spin–orbit coupling takes the ground state's largest spin moment from 0.37 to 0.15 μB."]}, "run_times": {"this_property": ["r²SCAN relaxation in a fixed cell, 6 runs (16 atoms, 350 k-points, spin-polarised): from 44 s (1 step) to 88 s (4 steps) on 16 vCPUs (AMD EPYC), summing to 7.0 min."]}}